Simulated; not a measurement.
{"formula": "YPSe3S", "space_group": "P-1", "property": "Bader charges", "method": {"name": "r²SCAN+rVV10, with Bader's analysis of the density", "program": "our DFT code", "known_error": "In our tests on over 100 crystals, our DFT code's and VASP's mean charges of an element differed by 0.01 e in the median, and by about 0.3 e at most, in perchlorates, where our DFT code's match a calculation with all the electrons."}, "notes": ["A Bader charge is not an oxidation state: in a salt it's usually smaller, and in an alloy it also counts how the atoms share the space.", "Our own script averages the atoms' charges, and gives any maximum of the density on a bond between two like atoms of a non-metal or metalloid to those atoms.", "The remaining notes are on the crystal's structure and ground state.", "The gap in r²SCAN+rVV10 is typically 20 to 30% too narrow, by our tests."], "caution": "The crystal's structure or ground state is in some doubt; see the notes after the results.", "structure": {"cell": {"a": 6.612, "b": 6.849, "c": 7.009, "alpha": 83.98, "beta": 87.41, "gamma": 83.88}, "sites": [["Y", "2i", 0.2085, 0.2059, 0.0681], ["P", "2i", 0.3083, 0.7673, 0.7967], ["Se", "2i", 0.0928, 0.0353, 0.7312], ["Se", "2i", 0.1133, 0.532, 0.7531], ["Se", "2i", 0.3833, 0.7647, 0.104], ["S", "2i", 0.438, 0.2462, 0.3716]], "relaxed_in": "r²SCAN+rVV10", "starting_structure": "a calculated one from the Open Quantum Materials Database"}, "values": {"mean_charges_e": {"Y": 1.98, "P": 0.85, "Se": -0.65, "S": -0.87}, "mean_basin_volumes_Å3": {"Y": 15.4, "P": 13.1, "Se": 32.2, "S": 31.6}}, "ground_state": {"method": "r²SCAN+rVV10", "program": "our DFT code", "energy_above_hull_meV_per_atom": 11, "magnetic_order": "none"}, "notes_on_the_results": {"notes": ["The remaining notes are on the crystal's structure and ground state.", "Another structure of this formula, one from OQMD in space group P-1 too but with its atoms arranged differently, lies 10 meV per atom below the crystal."]}, "run_times": {"this_property": ["Our DFT code, r²SCAN+rVV10 single point with Bader charges (12 atoms, 140 k-points): 19 s on 16 vCPUs (AMD EPYC)."]}}